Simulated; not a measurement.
{"formula": "CsBiMgBr6", "space_group": "P312", "property": "band gap under pressure", "method": {"name": "r²SCAN+rVV10, from cells of slightly less and more volume with the shape and atoms relaxed, at 0 K", "program": "dft", "known_error": "In our tests of r²SCAN on nine mostly stiff crystals without moments, the gap's dE/d ln V was on average 1.0 eV from the measured one and its dE/dP 7 meV per GPa, though a soft crystal's error per GPa can be many times that."}, "notes": ["The slopes leave out spin–orbit coupling, which can change them.", "The remaining notes are on the crystal's structure and ground state.", "Without spin–orbit coupling, the gap in r²SCAN+rVV10 of a compound of Pb, Bi or Po can be far wider than the real one, as it is in PbTe and Bi₂Te₃.", "With spin–orbit coupling a gap in r²SCAN+rVV10 is usually too narrow, so it needn't be nearer the real one than the gap without."], "caution": "Some of these results are doubtful; see the notes after them.", "values": {"gap_slope_with_pressure_meV_per_GPa": null, "gap_slope_with_log_volume_eV": null, "least_direct_gap_slope_with_log_volume_eV": null, "hydrostatic_bulk_modulus_GPa": 13.4}, "structure": {"cell": {"a": 7.132, "c": 8.022}, "sites": [["Cs", "1a", 0, 0, 0], ["Bi", "1d", "1/3", "2/3", 0.5], ["Mg", "1f", "2/3", "1/3", 0.5], ["Br", "6l", 0.3768, 0.0199, 0.3014]], "relaxed_in": "r²SCAN+rVV10", "starting_structure": "a calculated one from the Alexandria database"}, "ground_state": {"method": "r²SCAN+rVV10", "program": "dft", "energy_above_hull_meV_per_atom": 43, "band_gap_eV": 3.92, "band_gap_with_spin_orbit_eV": 2.78, "magnetic_order": "none"}, "notes_on_the_results": {"notes": ["With 2% less and more volume (steps of 0.02 in ln V), and the shape and atoms relaxed, the pressure changes by +0.27 and −0.26 GPa, which is a bulk modulus of 13.4 GPa. Each 1% of volume changes a by 0.09% and c by 0.81%.", "The r²SCAN+rVV10 gap changes by +6 meV when squeezed and by −18 meV when stretched. Those make no single slope. The squeezed side alone gives a dE/d ln V of −0.29 eV and the stretched side −0.90, and neither counts as a result.", "The least direct gap changes by −28 meV when squeezed and by +19 meV when stretched. Those make no single slope. The squeezed side alone gives a dE/d ln V of 1.40 eV and the stretched side 0.95, and neither counts as a result."]}, "run_times": {"this_property": ["r²SCAN+rVV10 relaxation in a fixed cell, 7 runs (9 atoms, 150 k-points): from 8 s (1 step) to 19 s (5 steps) on 16 vCPUs (Intel Xeon), summing to 97 s.", "r²SCAN+rVV10 single point with band energies, 3 runs (9 atoms, 48 k-points): from 19 s (bands at 17 k-points) to 20 s (bands at 16 k-points) on 4 vCPUs (Intel Xeon), summing to 58 s.", "Together these used 30 vCPU-minutes."]}}